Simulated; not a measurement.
{"formula": "Hf4Zn", "space_group": "I4/mmm", "property": "electric field gradients and quadrupole couplings", "method": {"name": "r²SCAN", "program": "dft", "known_error": "In our tests on 74 crystals, 83 quadrupole couplings of various elements lay typically 10% from the measured ones, and within 25% four times in five, though small ones can be far off."}, "notes": ["The gradients are for atoms at rest. Vzz is the tensor's principal value of largest size. A coupling is the size of eQVzz/h, for the isotope's tabulated quadrupole moment Q (Stone, IAEA, INDC(NDS)-0833, 2021). A site's number counts its element's sites in the structure's order.", "Spin–orbit coupling is left out, which can move the gradients at and beside Hf. In our tests it moved some heavy elements' by next to nothing, and Bi's in Bi₂Se₃ by over half."], "caution": "Some of these results are doubtful; see the notes after them.", "structure": {"cell": {"a": 3.222, "c": 19.998}, "sites": [["Hf", "4e", 0, 0, 0.193], ["Hf", "4e", 0, 0, 0.4118], ["Zn", "2a", 0, 0, 0]], "relaxed_in": "r²SCAN", "starting_structure": "a calculated one from the Alexandria database"}, "values": {"sites": {"Hf1": {"Vzz_1e21_V_per_m2": 0.94, "asymmetry": 0.0, "isotope": "177Hf", "quadrupole_coupling_size_MHz": 76.7, "highest_NQR_line_MHz": 16.4}, "Hf2": {"Vzz_1e21_V_per_m2": 3.91, "asymmetry": 0.0, "isotope": "177Hf", "quadrupole_coupling_size_MHz": 319, "highest_NQR_line_MHz": 68.3}, "Zn": {"Vzz_1e21_V_per_m2": -1.29, "asymmetry": 0.0, "Vzz_axis": "along c", "isotope": "67Zn", "quadrupole_coupling_size_MHz": 3.8, "highest_NQR_line_MHz": 1.14}}}, "ground_state": {"method": "r²SCAN", "program": "dft", "energy_above_hull_meV_per_atom": 42, "magnetic_order": "none"}, "notes_on_the_results": {"notes": ["At Hf1 and Hf2, a coarser mesh of k-points may change the gradient by up to a quarter, or by 0.04 × 10²¹ V/m² where it is small."]}, "run_times": {"this_property": ["r²SCAN single point with electric field gradients, 2 runs (5 atoms): 36 s (2,048 k-points) and 43 s (3,888 k-points) on 4 vCPUs (AMD EPYC)."]}}